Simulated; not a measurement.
{"formula": "Mg2SnSiN4", "space_group": "I-42m", "property": "electric field gradients and quadrupole couplings", "method": {"name": "r²SCAN", "program": "dft", "known_error": "In our tests on 74 crystals, 83 quadrupole couplings of various elements lay typically 10% from the measured ones, and within 25% four times in five, though small ones can be far off."}, "notes": ["The gradients are for atoms at rest. Vzz is the tensor's principal value of largest size. A coupling is the size of eQVzz/h, for the isotope's tabulated quadrupole moment Q (Stone, IAEA, INDC(NDS)-0833, 2021).", "Spin–orbit coupling is left out, which can move the gradients at and beside Sn. In our tests it moved some heavy elements' by next to nothing, and Bi's in Bi₂Se₃ by over half.", "The remaining notes are on the crystal's structure and ground state.", "The gap in r²SCAN is typically 20 to 30% too narrow, by our tests."], "values": {"sites": {"Mg": {"Vzz_1e21_V_per_m2": -1.32, "asymmetry": 0.0, "isotope": "25Mg", "quadrupole_coupling_size_MHz": 6.33, "highest_NQR_line_MHz": 1.9}, "Sn": {"Vzz_1e21_V_per_m2": 10.2, "asymmetry": 0.0}, "Si": {"Vzz_1e21_V_per_m2": 0.042, "asymmetry": 0.0}, "N": {"Vzz_1e21_V_per_m2": 5.19, "asymmetry": 0.79, "Vzz_axis": "at 53° to its shortest bond (to Si)", "isotope": "14N", "quadrupole_coupling_size_MHz": 2.56, "highest_NQR_line_MHz": 2.43}}}, "structure": {"cell": {"a": 4.511, "c": 9.482}, "sites": [["Mg", "4d", 0, 0.5, 0.25], ["Sn", "2a", 0, 0, 0], ["Si", "2b", 0, 0, 0.5], ["N", "8i", 0.2196, 0.2196, 0.3866]], "relaxed_in": "r²SCAN", "starting_structure": "a calculated one from the Alexandria database"}, "ground_state": {"method": "r²SCAN", "program": "dft", "energy_above_hull_meV_per_atom": 74, "magnetic_order": "none"}, "notes_on_the_results": {"notes": ["By Löwdin's projections, N's p orbital along the axis of Vzz holds 1.37 electrons, and the two across it 1.66 each on average. These counts move charge from anions to cations, so they compare only between sites with like neighbours, and to about 0.03 electron. In our tests such counts followed large changes of a gradient, but not always those of about 10%."]}, "run_times": {"this_property": ["r²SCAN single point with electric field gradients (8 atoms, 400 k-points): 7 s on 4 vCPUs (AMD EPYC).", "r²SCAN single point (8 atoms, 400 k-points): 8 s on 4 vCPUs (AMD EPYC).", "Together these used 60 vCPU-seconds."]}}